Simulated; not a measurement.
{"formula": "CuMoO4", "space_group": "P-1", "property": "infrared spectrum", "method": {"name": "r²SCAN, from the harmonic vibrations at Γ and the Born charges, with those charges from Berry phases, and with the electronic permittivity in HSE06", "program": "dft", "known_error": "In our tests of r²SCAN on 200 measured infrared and Raman lines of 41 crystals, half of the frequencies were within 1.6% and nine in ten within 7%, soft ones worst, but no intensity was compared with a measurement; none of those tests was on a magnet."}, "notes": ["In our tests HSE06's electronic permittivity was 5% below the measured one in MnO, and 7 to 25% below PBEsol+U's in four oxides.", "By symmetry, the optical modes are 18Ag, seen in Raman spectra alone; and 15Au, seen in infrared spectra alone.", "Only a few kinds of bond are examined in naming a mode's motion, so it may also stretch others.", "The lines are at their harmonic, transverse frequencies. Stability away from Γ wasn't calculated. Intensities are areas, averaged over directions and for a mole of the formula as it's written. A relative one has the largest as 100, and is null where symmetry forbids the line. Only the main shares of the kinetic energy are given.", "The remaining notes are on the crystal's structure and ground state.", "A crystal with this formula and space group has been made, but this one began from another, predicted structure, and needn't have the same arrangement of atoms.", "r²SCAN can choose the wrong magnetic order, or give one to a crystal that really has none."], "caution": "The crystal's structure or ground state is in some doubt; see the notes after the results.", "values": {"infrared_active_lines": 15, "strongest_line_cm-1": 713, "its_intensity_km_per_mol": 1339, "total_intensity_km_per_mol": 5663, "highest_polar_longitudinal_frequency_cm-1": 1004, "lines": [{"frequency_cm-1": 90, "symmetry": "Ag", "relative_intensity": null, "raman_active": true, "kinetic_energy": "Mo 54%, O 26%, Cu 20%"}, {"frequency_cm-1": 124, "symmetry": "Ag", "relative_intensity": null, "raman_active": true, "kinetic_energy": "Cu 64%, Mo 19%, O 17%"}, {"frequency_cm-1": 131, "symmetry": "Au", "relative_intensity": 2, "raman_active": false, "kinetic_energy": "Cu 68%, Mo 21%"}, {"frequency_cm-1": 147, "symmetry": "Ag", "relative_intensity": null, "raman_active": true, "kinetic_energy": "Cu 47%, O 39%"}, {"frequency_cm-1": 173, "symmetry": "Ag", "relative_intensity": null, "raman_active": true, "kinetic_energy": "Mo 41%, O 38%, Cu 21%"}, {"frequency_cm-1": 175, "symmetry": "Au", "relative_intensity": 1, "raman_active": false, "kinetic_energy": "O 97%"}, {"frequency_cm-1": 190, "symmetry": "Ag", "relative_intensity": null, "raman_active": true, "kinetic_energy": "O 52%, Cu 24%, Mo 24%"}, {"frequency_cm-1": 214, "symmetry": "Ag", "relative_intensity": null, "raman_active": true, "kinetic_energy": "Cu 52%, O 46%"}, {"frequency_cm-1": 218, "symmetry": "Au", "relative_intensity": 16, "raman_active": false, "kinetic_energy": "O 78%, Cu 18%"}, {"frequency_cm-1": 242, "symmetry": "Ag", "relative_intensity": null, "raman_active": true, "kinetic_energy": "O 87%"}, {"frequency_cm-1": 252, "symmetry": "Au", "relative_intensity": 4, "raman_active": false, "kinetic_energy": "O 44%, Mo 32%, Cu 24%"}, {"frequency_cm-1": 276, "symmetry": "Au", "relative_intensity": 5, "raman_active": false, "kinetic_energy": "O 60%, Cu 24%, Mo 16%"}, {"frequency_cm-1": 285, "symmetry": "Ag", "relative_intensity": null, "raman_active": true, "kinetic_energy": "O 51%, Mo 46%"}, {"frequency_cm-1": 295, "symmetry": "Au", "relative_intensity": 11, "raman_active": false, "kinetic_energy": "O 64%, Cu 35%"}, {"frequency_cm-1": 296, "symmetry": "Ag", "relative_intensity": null, "raman_active": true, "kinetic_energy": "O 74%"}, {"frequency_cm-1": 312, "symmetry": "Au", "relative_intensity": 4, "raman_active": false, "kinetic_energy": "O 64%, Mo 20%, Cu 15%"}, {"frequency_cm-1": 361, "symmetry": "Ag", "relative_intensity": null, "raman_active": true, "kinetic_energy": "O 52%, Cu 35%"}, {"frequency_cm-1": 374, "symmetry": "Ag", "relative_intensity": null, "raman_active": true, "kinetic_energy": "O 81%"}, {"frequency_cm-1": 377, "symmetry": "Au", "relative_intensity": 3, "raman_active": false, "kinetic_energy": "O 80%"}, {"frequency_cm-1": 406, "symmetry": "Ag", "relative_intensity": null, "raman_active": true, "kinetic_energy": "O 92%"}, {"frequency_cm-1": 411, "symmetry": "Au", "relative_intensity": 14, "raman_active": false, "kinetic_energy": "O 79%"}, {"frequency_cm-1": 447, "symmetry": "Au", "relative_intensity": 17, "raman_active": false, "kinetic_energy": "O 92%"}, {"frequency_cm-1": 477, "symmetry": "Ag", "relative_intensity": null, "raman_active": true, "kinetic_energy": "O 89%"}, {"frequency_cm-1": 494, "symmetry": "Au", "relative_intensity": 39, "raman_active": false, "kinetic_energy": "O 93%"}, {"frequency_cm-1": 544, "symmetry": "Ag", "relative_intensity": null, "raman_active": true, "kinetic_energy": "O 97%"}, {"frequency_cm-1": 589, "symmetry": "Au", "relative_intensity": 71, "raman_active": false, "kinetic_energy": "O 85%", "motion": "stretches Mo–O"}, {"frequency_cm-1": 676, "symmetry": "Ag", "relative_intensity": null, "raman_active": true, "kinetic_energy": "O 89%", "motion": "stretches Mo–O"}, {"frequency_cm-1": 713, "symmetry": "Au", "relative_intensity": 100, "raman_active": false, "kinetic_energy": "O 82%, Mo 17%", "motion": "stretches Mo–O"}, {"frequency_cm-1": 717, "symmetry": "Ag", "relative_intensity": null, "raman_active": true, "kinetic_energy": "O 91%", "motion": "stretches Mo–O"}, {"frequency_cm-1": 783, "symmetry": "Ag", "relative_intensity": null, "raman_active": true, "kinetic_energy": "O 87%", "motion": "stretches Mo–O"}, {"frequency_cm-1": 807, "symmetry": "Au", "relative_intensity": 71, "raman_active": false, "kinetic_energy": "O 92%", "motion": "stretches Mo–O"}, {"frequency_cm-1": 910, "symmetry": "Au", "relative_intensity": 64, "raman_active": false, "kinetic_energy": "O 92%", "motion": "stretches Mo–O"}, {"frequency_cm-1": 926, "symmetry": "Ag", "relative_intensity": null, "raman_active": true, "kinetic_energy": "O 90%", "motion": "stretches Mo–O"}]}, "structure": {"cell": {"a": 5.183, "b": 5.304, "c": 5.775, "alpha": 113.23, "beta": 92.8, "gamma": 96.07}, "sites": [["Cu", "2i", 0.2389, 0.0418, 0.1485], ["Mo", "2i", 0.2418, 0.4452, 0.7951], ["O", "2i", 0.0743, 0.7356, 0.2177], ["O", "2i", 0.159, 0.7697, 0.7995], ["O", "2i", 0.3414, 0.263, 0.4998], ["O", "2i", 0.4005, 0.306, 0.0285]], "relaxed_in": "r²SCAN", "starting_structure": "a calculated one from the Open Quantum Materials Database"}, "ground_state": {"method": "r²SCAN", "program": "dft", "energy_above_hull_meV_per_atom": 28, "magnetic_order": "antiferromagnetic"}, "notes_on_the_results": {"notes": ["The Born charges, as means over directions and each element's atoms, are 2.34 for Cu, 5.63 for Mo and −1.99 for O. A line's dipole needn't follow from the mean Born charges, since their principal values run from 1.42 to 3.14 for Cu and from −4.13 to −0.59 for O.", "The remaining notes are on the crystal's structure and ground state.", "The crystal lies 28 meV per atom above another structure of this formula, a measured one (COD 1535336) in space group P-1 too but with its atoms arranged differently.", "Without a U, the gap in r²SCAN of a compound with moments on an open d shell can be several times too narrow."]}, "run_times": {"this_property": ["r²SCAN finite-difference Γ-point phonons with their ground state (24 atoms, 90 k-points, spin-polarised): 14 min on 16 vCPUs (AMD EPYC).", "r²SCAN single point with Berry-phase polarisation, 37 runs (24 atoms, 196 k-points, spin-polarised): 27 s to 1.7 min each on 16 vCPUs (AMD EPYC), summing to 48 min.", "HSE06 single point (24 atoms, 32 k-points, spin-polarised): 55 s on 16 vCPUs (AMD EPYC).", "HSE06 DFPT permittivity and Born charges with their ground state (24 atoms, 32 k-points, further k-points of its own for the field's response, spin-polarised): 9.8 min on 32 vCPUs (AMD EPYC).", "Together these used 22 vCPU-hours."]}}